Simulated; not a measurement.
{"formula": "Y2Pt4AlSn3", "space_group": "P-4m2", "property": "electric field gradients and quadrupole couplings", "method": {"name": "r²SCAN", "program": "dft", "known_error": "These runs use's own PAW data, which differ from the ground state's."}, "notes": ["The gradients are for atoms at rest. Vzz is the tensor's principal value of largest size. A coupling is the size of eQVzz/h, for the isotope's tabulated quadrupole moment Q (Stone, IAEA, INDC(NDS)-0833, 2021). A site's number counts its element's sites in the structure's order.", "Spin–orbit coupling is left out, which can move the gradients at and beside Pt and Sn. In our tests it moved some heavy elements' by next to nothing, and Bi's in Bi₂Se₃ by over half."], "caution": "Some of these results are doubtful; see the notes after them.", "structure": {"cell": {"a": 4.371, "c": 10.916}, "sites": [["Y", "2g", 0, 0.5, 0.2519], ["Pt", "1a", 0, 0, 0], ["Pt", "1b", 0.5, 0.5, 0], ["Pt", "2g", 0, 0.5, 0.6292], ["Al", "1c", 0.5, 0.5, 0.5], ["Sn", "1d", 0, 0, 0.5], ["Sn", "2g", 0, 0.5, 0.8639]], "relaxed_in": "r²SCAN", "starting_structure": "a guess, made by putting other elements into a known structure and scaling its cell"}, "values": {"sites": {"Y": {"Vzz_1e21_V_per_m2": 3.16, "asymmetry": 0.48}, "Pt1": {"Vzz_1e21_V_per_m2": -1.43, "asymmetry": 0.0, "Vzz_axis": "along c"}, "Pt2": {"Vzz_1e21_V_per_m2": -1.54, "asymmetry": 0.0, "Vzz_axis": "along c"}, "Pt3": {"Vzz_1e21_V_per_m2": -5.18, "asymmetry": 0.49, "Vzz_axis": "at right angles to c"}, "Al": {"Vzz_1e21_V_per_m2": -0.94, "asymmetry": 0.0, "isotope": "27Al", "quadrupole_coupling_size_MHz": 3.34, "highest_NQR_line_MHz": 1.0}, "Sn1": {"Vzz_1e21_V_per_m2": -2.16, "asymmetry": 0.0}, "Sn2": {"Vzz_1e21_V_per_m2": -3.74, "asymmetry": 0.01}}}, "ground_state": {"method": "r²SCAN", "program": "dft", "energy_above_hull_meV_per_atom": 139, "magnetic_order": "none"}, "notes_on_the_results": {"notes": ["At Pt1, a coarser mesh of k-points changes the gradient by 5%.", "At Pt2, a coarser mesh of k-points changes the gradient by 6%.", "By Löwdin's projections in the DFT code, Pt1's d orbitals hold 9.11 electrons, and dxy + dx²−y² − (dxz + dyz)/2 − dz² is +0.01, with z along the axis of Vzz; Pt2's d orbitals hold 9.11 electrons, and dxy + dx²−y² − (dxz + dyz)/2 − dz² is +0.01, with z along the axis of Vzz; Pt3's d orbitals hold 9.08 electrons, and dxy + dx²−y² − (dxz + dyz)/2 − dz² is +0.01, with z along the axis of Vzz. These counts move charge from anions to cations, so they compare only between sites with like neighbours, and to about 0.03 electron. A positive imbalance makes Vzz more positive, but uneven p orbitals, which aren't counted, often outweigh it.", "The gradient at Pt1, Pt2 and Pt3 is what is left of large parts that cancel.", "At Y, Al, Sn1 and Sn2, a coarser mesh of k-points may change the gradient by up to a quarter, or by 0.04 × 10²¹ V/m² where it is small.", "We haven't compared a gradient at Pt1, Pt2 and Pt3 with measurement, so the known error doesn't cover it."]}, "run_times": {"this_property": ["r²SCAN single point with electric field gradients (10 atoms, 1,960 k-points): 1.7 min on 4 vCPUs (Intel Xeon).", "r²SCAN single point with electric field gradients on a coarser k-mesh as a check (10 atoms, 968 k-points): 2.7 min on 4 vCPUs (Intel Xeon).", "r²SCAN single point (10 atoms, 432 k-points): 40 s on 4 vCPUs (AMD EPYC).", "Together these used 20 vCPU-minutes."]}}